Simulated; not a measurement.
{"formula": "Cs2Ca3(SO4)4", "space_group": "P2_1/c", "property": "orbital make-up of the electronic states", "method": {"name": "r²SCAN, with Löwdin's projections of the states", "program": "our DFT code", "known_error": "In our tests on 61 crystals, our DFT code and VASP agreed within 0.05 eV on a centre and 1 point on a share nine times in ten, but another choice of orbitals often changes a share by 10 to 60% of itself, and typically moves a centre by 0.1 eV, or by 0.3 for an early metal's d and 0.7 for a metal's p."}, "notes": ["Our DFT code projects the states on free atoms' orbitals, made orthogonal by Löwdin's method, and our own script averages over energy, so counts and shares are approximate.", "A shell's centre is the mean energy of the middle 80% of its filled states, over all its element's atoms, and its marks are the means around their 10% and 90% points. Its count includes its share of the bonds, so a formally empty shell has one too.", "What a shell has below the lowest energy that is counted, as in the 2s bands of N, O and F, is left out, so its count can be short.", "Energies are from the valence-band top, and states are counted down to −12 eV, or −17 for Cs 5p. A shell may have gaps between its marks, so its centre is a mean and needn't be a level. Weight in a distant band can pull a mark far out, and the centre too.", "The shares of the highest filled and the lowest empty state are means over any states that are degenerate with them. Those within 0.3 eV can differ, since a flatter band nearby can outweigh that state.", "The empty d shell of Ca is projected on for the shares, and not for the counts.", "The empty d shell of Cs isn't projected on, so the other atoms' shares take in part of that weight.", "The d shell of Ca is wide enough to take in part of the neighbours' states, so its weight in the filled states can be too high.", "These states are calculated without spin–orbit coupling, which would split Cs 5p.", "The remaining notes are on the crystal's structure and ground state.", "The gap in r²SCAN is typically 20 to 30% too narrow, by our tests."], "caution": "Some of these results are doubtful; see the notes after them.", "structure": {"cell": {"a": 9.939, "b": 9.372, "c": 9.903, "beta": 118.91}, "sites": [["Cs", "4e", 0.3377, 0.1671, 0.4394], ["Ca", "2a", 0, 0, 0], ["Ca", "4e", 0.2444, 0.6283, 0.2422], ["S", "4e", 0.0253, 0.6633, 0.8295], ["S", "4e", 0.393, 0.5603, 0.6467], ["O", "4e", 0.0086, 0.683, 0.3533], ["O", "4e", 0.0771, 0.6574, 0.7108], ["O", "4e", 0.124, 0.0906, 0.7301], ["O", "4e", 0.1408, 0.5968, 0.9736], ["O", "4e", 0.2661, 0.0447, 0.1006], ["O", "4e", 0.3783, 0.6725, 0.7436], ["O", "4e", 0.3867, 0.6253, 0.5079], ["O", "4e", 0.4579, 0.5116, 0.2592]], "relaxed_in": "r²SCAN", "starting_structure": "a measured one from the Crystallography Open Database"}, "values": {"filled_shells": {"Cs 5p": {"electrons_per_atom": 6.0, "centre_eV": -5.86, "lower_mark_eV": -6.4, "upper_mark_eV": -5.0}, "S 3p": {"electrons_per_atom": 1.2, "centre_eV": -5.98, "lower_mark_eV": -6.4, "upper_mark_eV": -4.0}, "O 2p": {"electrons_per_atom": 5.0, "centre_eV": -2.66, "lower_mark_eV": -6.5, "upper_mark_eV": -0.3}}, "shares_within_0.3_eV_of_the_valence_band_top_percent": {"O 2p": 98, "Ca 3d": 1, "the rest": 1}, "shares_within_0.3_eV_of_the_conduction_band_bottom_percent": {"Ca 3d": 3, "O 2p": 2, "the rest": 95}, "shares_of_the_highest_filled_state_percent": {"O 2p": 99, "the rest": 1}, "shares_of_the_lowest_empty_state_percent": {"Ca 3d": 2, "O 2p": 1, "the rest": 97}}, "ground_state": {"method": "r²SCAN", "program": "our DFT code", "energy_above_hull_meV_per_atom": 12, "magnetic_order": "none"}, "notes_on_the_results": {"notes": ["Cs 5p nowhere holds most of the states, so it has no band of its own.", "The rest of the states lies in shells that aren't named, such as most elements' outer s, or in no orbital, as between the atoms. At the conduction-band bottom it is so large that the named shells are a poor description. Most metals' empty p shells aren't projected on, so their neighbours' counts and shares take in part of that weight."]}, "run_times": {"this_property": ["Our DFT code, r²SCAN single point with density of states, 2 runs (50 atoms, 3×3×3 k-mesh, 294-point k-mesh for the density of states): 2.7 to 2.8 min each on 16 vCPUs (AMD EPYC).", "Of these, the runs added for the analysis of the shells (methods run: r²SCAN) used 44 vCPU-minutes.", "Of these, the runs added for the analysis of the band edges (methods run: r²SCAN) used 45 vCPU-minutes.", "A calculation may also rest on runs that weren't added for it."]}}